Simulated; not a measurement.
{"formula": "CoGa", "space_group": "Pm-3m", "property": "phonon-limited electrical resistivity", "method": {"name": "An attempt at harmonic phonons and their coupling to the electrons by linear response in r²SCAN, without spin–orbit coupling, and then at the Boltzmann equation, whose result our own script scales to the converged plasma energy", "program": "dft", "known_error": "In our tests it gave 0.35 to 1.6 times the measured resistivities of 37 compounds, and typically 0.85 times."}, "notes": ["The remaining notes are on the crystal's structure and ground state.", "r²SCAN can give a metal moments that are too large, or that the real one lacks, and can choose the wrong order."], "caution": "Some of these results are doubtful; see the notes after them.", "structure": {"cell": {"a": 2.856}, "sites": [["Co", "1a", 0, 0, 0], ["Ga", "1b", 0.5, 0.5, 0.5]], "relaxed_in": "r²SCAN", "starting_structure": "a measured one from the Crystallography Open Database"}, "values": {"resistivity_300K_microohm_cm": null}, "ground_state": {"method": "r²SCAN", "program": "dft", "energy_above_hull_meV_per_atom": 0, "magnetic_order": "antiferromagnetic"}, "notes_on_the_results": {"notes": ["No value is given. The ground state has moments, which a run in PBEsol didn't keep, and this calculation is of the crystal without them.", "The run's numbers follow all the same. They may be far off.", "The DFT code relaxed the crystal again in r²SCAN, where its volume is 1.3% smaller. Linear response gave its harmonic phonons and their coupling to the electrons, on a mesh that stands for a supercell 12 Å wide. The electrons' smearing of 0.4 eV, with which the phonons were calculated, can hide a weak charge-density wave.", "By the Boltzmann equation, phonons give a perfect crystal 6.67 μΩ cm at 300 K.", "Carriers, in r²SCAN: a plasma energy of 4.09 eV, 0.42 states per eV per atom at the Fermi level, and a root mean square speed of 0.42 × 10⁶ m/s.", "Scattering: λ = 0.11, and λ_tr = 0.10 with each collision counted by how much it turns the current. Half of λ_tr comes from phonons under 22.6 meV. The lifetime, by Drude's formula, is 43.8 fs.", "In μΩ cm, the resistivity is 1207 λ_tr over the square of the plasma energy in eV, times 0.94 for how fully 300 K excites the phonons, and times 0.97 for the rest: the current favours the states that scatter least, and the bands change within kT of the Fermi level. With only the temperature and the phonons' excitation changed, as in Ziman's formula, it rises by 0.377% per K at 300 K, and falls to 0.79 μΩ cm at 77 K, where that formula errs high.", "The mean free path, weighted by the current, is 35.8 nm. A square wire 8 nm wide would have 37.7 μΩ cm, if its walls scatter every electron diffusely.", "By Drude's formula, the resistivity is scaled from the plasma energy on the Fermi surface's mesh to the converged one. The mean free path isn't scaled, and its change with the mesh isn't given. With an eighth of the points on the mesh for the Fermi surface, the resistivity comes out 4% higher, and the wire's differs by 6%. The full mesh's density of states is within 3% of the converged one. The phonons' own mesh wasn't refined. The phonons were calculated directly at only some of the wavevectors that would double the primitive cell, so an instability there could be missed. They are only interpolated at q = (0.5, 0, 0) and q = (0.5, 0.5, 0) in the reciprocal axes of the cell that is given.", "The remaining notes are on the crystal's structure and ground state.", "In its magnetic order, a distortion strains the crystal by up to 1.9%, which is averaged out in the structure that is given."]}, "run_times": {"this_property": ["r²SCAN single point (2 atoms, 500 k-points): 1 s on 4 vCPUs (AMD EPYC).", "r²SCAN relaxation, 2 runs (2 atoms): 9 s (9,826 k-points, 2 steps) and 10 s (4,000 k-points, 4 steps) on 4 vCPUs (AMD EPYC).", "r²SCAN DFPT electron–phonon coupling with its ground state, Boltzmann resistivity and Eliashberg equations (2 atoms, 1,458 k-points, 54-point q-mesh, 27,648-point fine k- and q-mesh): 3.0 min on 16 vCPUs (AMD EPYC).", "Together these used 50 vCPU-minutes."]}}